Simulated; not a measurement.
{"formula": "K4Ac3NpS8", "space_group": "R-3m", "property": "magnetic ordering temperature, exchange couplings and magnons", "method": {"name": "r²SCAN+rVV10 fit to collinear orders' energies, with a classical Monte Carlo", "program": "The DFT code and UppASD 6.0.2", "known_error": "Our tests had too few crystals with such spins to give its error."}, "notes": ["These values belong to the calculated collinear order, which may well not be the real one, and another order would have others.", "The couplings are from the energies of collinear orders, with the relaxed crystal held. 6 runs were made, in cells of up to 32 atoms. The k-meshes have 12 to 16 points.", "The Curie–Weiss temperature is much rougher than an ordering temperature, and can have the wrong sign where couplings compete.", "With the same couplings, quantum spins S would have mean-field and Curie–Weiss temperatures (S + 1)/S times as large as these classical ones.", "The remaining notes are on the crystal's structure and ground state.", "A partly filled 5f shell has several states in r²SCAN, and a calculation can end in one that is up to 0.1 eV per atom above the lowest, with another gap and another ranking of the magnetic orders.", "The ground state's moments on neptunium are the spins alone, without the orbital moments that spin–orbit coupling brings. The real moments on neptunium, and their order, may be quite different, or they may vanish.", "r²SCAN puts the filled 5f levels of neptunium too high and the empty ones too low, so the real gap may be much wider than r²SCAN's.", "With spin–orbit coupling a gap in r²SCAN+rVV10 is usually too narrow, so it needn't be nearer the real one than the gap without.", "r²SCAN+rVV10 can choose the wrong magnetic order, or give one to a crystal that really has none."], "caution": "Some of these results are doubtful; see the notes after them.", "values": {"curie_temperature_K": null}, "structure": {"cell": {"a": 8.698, "c": 21.83}, "sites": [["K", "3a", 0, 0, 0], ["K", "9e", 0.5, 0, 0], ["Ac", "9d", 0.5, 0, 0.5], ["Np", "3b", 0, 0, 0.5], ["S", "6c", 0, 0, 0.2403], ["S", "18h", 0.1608, 0.8392, 0.5712]], "relaxed_in": "r²SCAN+rVV10", "starting_structure": "a calculated one from the Alexandria database"}, "ground_state": {"method": "r²SCAN+rVV10", "program": "dft", "energy_above_hull_meV_per_atom": 8, "magnetic_order": "ferromagnetic", "kind_of_order_is_decided_in_this_method": false}, "notes_on_the_results": {"notes": ["The fit is too poor for any of the figures below to be given as a value. Such a misfit comes from couplings of more than two spins, from orbitals that are filled differently in different orders, or from longer couplings than could be fitted.", "They are fitted to E = −Σ J e·e over pairs of unit vectors, so a positive J favours parallel spins. There are 2 couplings, out to 8.8 Å, which take in those of longer bonds. Of the couplings, 1 is too small to tell from none, and taken as none. The fit misses the energies by 4.3 meV per spin, where those energies span 13 meV per spin. The spins are Np 4.0 μB, by the orders' net moments. Spin–orbit coupling is left out, and the functional describes the f moments of Np badly, so what follows may be far from the truth.", "The chief couplings in meV, each with the first atom's number of such neighbours: Np–Np −1.63 (6 at 8.70 Å).", "All of one atom's couplings add up to: Np −9.80 meV.", "Cooled in UppASD, the model ends in a spiral or canted state, 7.3 meV per spin below this order. In that state the Np–Np pairs at 8.70 Å that are parallel in this order have a mean cosine of −0.50. The gain is under twice what the fit misses its own energies by, so it doesn't show which state is really lower.", "In a classical Monte Carlo (UppASD) the cooled state orders at 5.9 K, against 19 K in mean field. That state isn't the collinear order that was calculated. In one direction its order has next to no stiffness, since its layers or chains are hardly coupled or since couplings cancel, and a lone layer or chain of such spins never quite orders. So the Monte Carlo's figure is only an estimate: the temperature at which the order spreads across the finite sample that was simulated, or across one of its layers. Whether and where the real crystal orders would depend on its anisotropy and on quantum fluctuations, which are left out. The Curie–Weiss temperature is −38 K for these classical spins.", "The remaining notes are on the crystal's structure and ground state.", "The magnetic order is undecided, since the lowest states are too close to rank with confidence.", "The gap depends on the order: in r²SCAN+rVV10 and on the same k-points, another state, with opposed spins and no net moment, has a gap that is 0.08 eV wider."]}, "run_times": {"this_property": ["r²SCAN+rVV10 single point, 6 runs (32 atoms, spin-polarised): from 2.0 min (16 k-points) to 18 min (15 k-points) on 16 vCPUs (Intel Xeon), summing to 58 min.", "UppASD, classical Heisenberg Monte Carlo temperature scan with the model's ground state (1 spin and 3 couplings per cell, supercells of some thousands of spins): 55 s on 16 vCPUs (Intel Xeon).", "Together these used 16 vCPU-hours."]}}